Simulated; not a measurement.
{"property": "formation energy and charge levels of a defect in a 2D semiconductor or insulator", "host": "monolayer HfS₂ (1T)", "formula": "HfS2", "defect": "Nb on a site of Hf beside a vacancy on a site of S", "symbol": "Nb_Hf–v_S", "series": ["Atoms on a site of Hf, beside a vacancy on a site of S, in monolayer HfS₂, with what is put in changing", "Monolayers with Nb on the site of a cation beside a vacancy on the site of an anion, with the host changing"], "method": "Plane-wave PAW DFT in our DFT code, on a free-standing monolayer that repeats only in its plane, with no symmetry and no vibrations. r²SCAN+rVV10 made 73 rough relaxations in a cell of 36 sites at one k-point, from different sites, remade bonds, random moves and net spins, and from the lowest neutral shapes among 120 relaxations in the learned potential PET-MAD and in another. r²SCAN+rVV10 relaxed the lowest few at each charge in the main cell of 108 sites at Γ, and HSE06, which has no dispersion here, relaxed the lowest few of those, and each charge's shape at the next. r²SCAN+rVV10 also tried HSE06's lowest. rev-vdW-DF2 relaxed only r²SCAN+rVV10's lowest, or failing that HSE06's. Each of these three functionals has its own lattice, which is held. Forces were brought under 0.025 eV/Å. The charges from −2 to +2 were tried. The screened hybrid is a single point on HSE06's structure. It is r²SCAN with a share of exact exchange that follows the sheet's calculated screening, from 10% at short range to 100% at long range. Spin–orbit coupling is only in the values that name it, which are single points with any moment along the normal. Each listed charge's lowest state in the main cell was tested by our DFT code's search for lower electronic states. A charged cell is corrected to a lone defect by our own form of the dielectric-slab correction (after Komsa and others, Phys. Rev. X 4, 031044), with r²SCAN+rVV10's static polarisabilities and the far atoms' potentials.", "lab_check_and_known_error": "This kind missed its lab check for levels, sites and ionisation energies, and passed it for the type of doping. The levels were measured by tunnelling in Mo and W dichalcogenides on substrates, while these sheets are free, and are themselves uncertain by 0.1 to 0.35 eV. With spin–orbit shifts added, HSE06's one-electron levels missed 21 measured depths by 0.30 eV on average (14% of the gap, against a mark of 10%), mostly by being shallower, and ordered 87% of clearly different pairs rightly. Its charge transition levels missed 12 by 0.29 eV (15%), the screened hybrid's by 0.27 (14%), and both ordered only 55% rightly. HSE06 had the measured type of doping in 24 of 26 cases, and the site, shape or spin in 10 of 14, some of them measured on thicker crystals, and two hosts' ionisation energies missed by 3% on average. Before doubtful measurements were set aside those were 25 of 29, 10 of 15 and, for three hosts, 6%. No formation energy was checked against a measurement. In r²SCAN+rVV10, and mostly in Mo and W dichalcogenides, a cell about twice as large moved formation energies and levels by 0.02 eV on average (under 1% of the mean energy or gap), though a shallow carrier's can move by 0.2. In that functional VASP repeated 49 formation energies to 0.02 eV on average (0.7% of their mean size), and 99 levels to under 0.01 eV (0.3% of the gap). In 59 cases from across this kind, a search with three times the starts found an HSE06 state that was over 0.1 eV lower (4% of a typical gap) at 10 of 195 charges, by up to 0.85 eV, though at none in a Mo or W dichalcogenide.", "definitions": "A defect counts as named while its guests stay near their sites and no other atom leaves its own by most of a bond. Other defects of the same atoms, such as swaps, weren't searched in full. Charge transition levels are thermodynamic, between the lowest shapes and spins found at each charge, and include the weakly screened energy of charging a sheet in vacuum. Of the band gaps, only the screened hybrid's and G₀W₀'s have that energy too, so a level just beyond another method's edge (a negative depth) can be inside a free sheet's gap. The screened hybrid's depths can be a few tenths of an eV too large, as its gap is mostly wider than G₀W₀'s and lacks spin–orbit coupling. A substrate or a dielectric would narrow the gap, and make donors and acceptors shallower. A carrier spreads over the cell if its mean weight on the outer half of the atoms is over 60% of that on all. A charge that is only such a carrier isn't counted, and a method that doesn't hold a charge has no value for its levels. A defect that is positive at mid-gap acts as a donor, and one that is negative as an acceptor, while a neutral one may still be a deep trap. There two charges are given where a level lies within 0.1 eV, and a neutral defect's spread carrier counts as given up. The screening length is 2π times the in-plane polarisability. One-electron levels are Kohn–Sham eigenvalues above that method's valence band, aligned by the far atoms with no charge correction. They're among the ten bands on either side of the last filled one, less those that spread over the cell. Without spin or spin–orbit coupling each holds two electrons. HSE06's solid reservoirs have r²SCAN+rVV10's cells, which are scaled to its own minimum unless they hold layers, chains or molecules. In a limit that is rich in one of the host's elements, the monolayer sets the other's, and no further compound is considered. A method in which the monolayer is unstable against its elements has no such limits. Heights count from the bent sheet, and nearest atoms are in Å from the defect's middle, with z along the normal. Moments are Hirshfeld's. A small v is a vacancy.", "notes": ["At the charge -2, HSE06 didn't hold a further electron at the defect.", "The charge +3 wasn't tried, and may be stable too."], "host_values": {"lattice_constants_Å": {"HSE06": [3.649], "r²SCAN+rVV10": [3.633], "rev-vdW-DF2": [3.629]}, "bonds_in_HSE06_Å": {"Hf–S": [2.55]}, "band_gap_eV": {"HSE06": 2.18, "screened hybrid": 3.05, "r²SCAN+rVV10": 1.63, "rev-vdW-DF2": 1.22, "r²SCAN+rVV10 with spin–orbit coupling": 1.56, "G₀W₀ from r²SCAN, on HSE06's structure": 3.04}, "valence_band_from_the_vacuum_eV": {"HSE06": -7.06, "screened hybrid": -7.5, "r²SCAN+rVV10": -6.71, "rev-vdW-DF2": -6.52, "r²SCAN+rVV10 with spin–orbit coupling": -6.64}, "static_screening_length_in_r²SCAN+rVV10_Å": 101.8, "carriers_trapped_by_the_perfect_sheet": {"about": "In the same cells and methods, the sheet with no defect was searched for a pair of holes or of electrons that traps itself, from joined atoms and broken bonds, and in HSE06 for a single carrier, from a few distortions. A positive depth means that they are lower trapped than in the band, and a negative one that the state is metastable. No barrier to trapping was calculated, and none of this was checked against a measurement.", "states": [{"carriers": "two holes", "structure_in_HSE06": "Of the host's atoms, these have drawn together: S–S from 3.65 to 2.09 Å. Of the host's atoms, these have drawn apart: Hf–S from 2.55 to 3.66 Å (×2). The sheet bends by 0.2 Å across the cell.", "transition": "(+2/0)", "above_the_valence_band_eV": {"HSE06": -0.27, "screened hybrid": 0.06, "r²SCAN+rVV10": -0.7}}]}, "formation_energy_eV_per_formula_unit": {"HSE06": -5.32, "r²SCAN+rVV10": -5.21, "rev-vdW-DF2": -4.72}}, "formation_energy_when_neutral_eV": {"caution": "Some of these results are doubtful; see the notes after them.", "from bcc Nb, hcp Hf and α-S": {"HSE06": 5.4, "r²SCAN+rVV10": 5.63, "rev-vdW-DF2": 5.16}, "on the two limits": "They are lower bounds, since a guest's own compounds with the host's elements may form first, which can raise them by several eV.", "Hf-rich, with Nb from bcc Nb": {"HSE06": 2.74, "r²SCAN+rVV10": 3.03, "rev-vdW-DF2": 2.8}, "S-rich, with Nb from bcc Nb": {"HSE06": 0.08, "r²SCAN+rVV10": 0.42, "rev-vdW-DF2": 0.44}, "notes_on_the_results": {"caution": ["The defect overlaps its images, so this value depends on the cell's size. In r²SCAN+rVV10 it moves by +0.13 eV from Γ to the zone's boundary."]}}, "energy_to_part_it_into_its_two_neutral_defects_eV": {"HSE06": 1.0, "r²SCAN+rVV10": 0.7, "rev-vdW-DF2": 0.43}, "charge_with_the_Fermi_level_at_mid_gap": {"HSE06": "+2 or +1", "screened hybrid": "+2 or +1", "r²SCAN+rVV10": "+2 or +1", "rev-vdW-DF2": "+1"}, "charges_stable_within_the_gap": {"HSE06": [2, 1, 0], "screened hybrid": [2, 1, 0, -1]}, "charge_transition_levels": [{"transition": "(+2/+1)", "from_the_vacuum_eV": {"HSE06": -5.95, "screened hybrid": -6.0, "r²SCAN+rVV10": -5.96, "rev-vdW-DF2": -6.01, "r²SCAN+rVV10 with spin–orbit coupling": -5.96}, "above_the_valence_band_eV": {"HSE06": 1.11, "screened hybrid": 1.5, "r²SCAN+rVV10": 0.74, "rev-vdW-DF2": 0.51, "r²SCAN+rVV10 with spin–orbit coupling": 0.68}, "below_the_conduction_band_eV": {"HSE06": 1.08, "screened hybrid": 1.56, "r²SCAN+rVV10": 0.88, "rev-vdW-DF2": 0.71, "r²SCAN+rVV10 with spin–orbit coupling": 0.88}}, {"transition": "(+1/0)", "from_the_vacuum_eV": {"HSE06": -5.46, "screened hybrid": -5.5, "r²SCAN+rVV10": -5.51, "rev-vdW-DF2": -5.62, "r²SCAN+rVV10 with spin–orbit coupling": -5.51}, "above_the_valence_band_eV": {"HSE06": 1.6, "screened hybrid": 1.99, "r²SCAN+rVV10": 1.2, "rev-vdW-DF2": 0.9, "r²SCAN+rVV10 with spin–orbit coupling": 1.13}, "below_the_conduction_band_eV": {"HSE06": 0.59, "screened hybrid": 1.06, "r²SCAN+rVV10": 0.43, "rev-vdW-DF2": 0.33, "r²SCAN+rVV10 with spin–orbit coupling": 0.43}}, {"transition": "(0/-1)", "caution": "Some of these results are doubtful; see the notes after them.", "from_the_vacuum_eV": {"HSE06": -4.61, "screened hybrid": -4.66, "r²SCAN+rVV10": -4.76, "r²SCAN+rVV10 with spin–orbit coupling": -4.76}, "above_the_valence_band_eV": {"HSE06": 2.45, "screened hybrid": 2.83, "r²SCAN+rVV10": 1.95, "r²SCAN+rVV10 with spin–orbit coupling": 1.88}, "below_the_conduction_band_eV": {"HSE06": -0.27, "screened hybrid": 0.22, "r²SCAN+rVV10": -0.32, "r²SCAN+rVV10 with spin–orbit coupling": -0.32}, "notes_on_the_results": {"caution": ["At the charge -1 the carrier is lower when spread over the cell in HSE06 and r²SCAN+rVV10, where a higher state that holds it is counted."]}}], "agreement_of_the_methods": "HSE06, r²SCAN+rVV10 and rev-vdW-DF2 agree on the sign of the formation energy from the elements, and span 0.47 eV, or 8% of the largest. HSE06, screened hybrid, r²SCAN+rVV10 and rev-vdW-DF2 agree on its charge at mid-gap, though a level lies close to there. From the vacuum, the 4 functionals' (+2/+1) levels span 0.06 eV, or 3% of HSE06's gap. From the vacuum, the 4 functionals' (+1/0) levels span 0.16 eV, or 7% of HSE06's gap. From the vacuum, the 3 functionals' (0/-1) levels span 0.15 eV, or 7% of HSE06's gap.", "states": [{"charge": 2, "method": "HSE06", "net_spin_μB": 1, "structure": "One Nb lies 0.35 Å along the normal and 0.42 Å sideways from a site of Hf, with 5 S at 2.25, 2.46 (×2) and 2.49 (×2) Å and 4 Hf at 3.46 (×2) and 3.62 (×2) Å. A site of S is empty, and around it Hf–Hf is 4.16 Å, against 3.65 Å in the perfect sheet. The two sites are 2.54 Å apart. The sheet bends by 0.2 Å across the cell.", "largest_moments_μB": ["Nb 0.70"], "Bader_charges_e": ["Nb +1.84"], "one_electron_levels_in_the_gap_eV": {"HSE06": ["0.84: up, filled, 51% on Nb, 38% on S, 11% on Hf", "2.08: up, empty, 47% on Hf, 41% on S, 13% on Nb", "2.13: up, empty, 43% on Hf, 41% on S, 16% on Nb"], "r²SCAN+rVV10 with spin–orbit coupling": ["0.90: filled", "1.42: empty", "1.46: empty"]}, "charge_correction_eV": 1.88, "nearest_atoms": ["Nb 0.00 -1.26 -0.47", "S 0.00 -3.16 -1.68", "S -1.67 -1.85 1.23", "S 1.67 -1.85 1.23", "S -1.70 0.22 -1.51", "S 1.70 0.22 -1.52", "Hf -2.08 2.46 -0.44", "Hf 2.08 2.46 -0.44", "Hf 1.91 -4.11 0.03", "Hf -1.91 -4.11 0.03", "S 3.54 1.32 1.23", "S -3.54 1.32 1.23", "S -1.82 4.31 1.22", "S 1.82 4.31 1.22", "Hf 3.58 -0.85 -0.14", "Hf -3.59 -0.85 -0.14", "S 0.00 3.32 -1.57"]}, {"charge": 1, "method": "HSE06", "net_spin_μB": 2, "structure": "One Nb lies 0.25 Å along the normal and 0.39 Å sideways from a site of Hf, with 5 S at 2.34, 2.46, 2.49, 2.51 and 2.55 Å and 4 Hf at 3.28, 3.45, 3.54 and 3.62 Å. A site of S is empty, and around it Hf–Hf is 4.17 Å, against 3.65 Å in the perfect sheet. The two sites are 2.55 Å apart. The sheet bends by 0.2 Å across the cell.", "largest_moments_μB": ["Nb 1.19", "Hf 0.17", "S 0.10", "S 0.08", "Hf 0.07", "S 0.05"], "Bader_charges_e": ["Nb +1.68"], "one_electron_levels_in_the_gap_eV": {"HSE06": ["1.05: up, filled, 48% on Nb, 37% on S, 15% on Hf", "1.08: up, filled, 42% on Nb, 38% on S, 20% on Hf", "2.11: up, empty, 47% on Hf, 40% on S, 13% on Nb"], "r²SCAN+rVV10 with spin–orbit coupling": ["0.99 (×2): filled", "1.46: empty"]}, "charge_correction_eV": 0.48, "nearest_atoms": ["Nb -0.02 -1.25 -0.36", "S 0.05 -3.19 -1.65", "S 1.71 -1.88 1.27", "S -1.74 -1.92 1.35", "S -1.70 0.21 -1.46", "S 1.73 0.19 -1.52", "Hf -2.07 2.45 -0.40", "Hf 2.10 2.43 -0.46", "Hf -1.78 -4.00 -0.05", "Hf 1.88 -4.11 -0.01", "Hf -3.53 -0.88 -0.06", "S 3.56 1.31 1.22", "S 1.85 4.28 1.21", "S -3.52 1.32 1.28", "Hf 3.57 -0.87 -0.14", "S -1.79 4.31 1.24", "S 0.00 3.30 -1.56"]}, {"charge": 0, "method": "HSE06", "net_spin_μB": 3, "structure": "One Nb lies 0.17 Å along the normal and 0.42 Å sideways from a site of Hf, with 5 S at 2.40, 2.51 (×2) and 2.55 (×2) Å and 4 Hf at 3.25 (×2) and 3.54 (×2) Å. A site of S is empty, and around it Hf–Hf is 4.17 Å, against 3.65 Å in the perfect sheet. The two sites are 2.55 Å apart. The sheet bends by 0.2 Å across the cell.", "largest_moments_μB": ["Nb 1.58", "Hf 0.22", "Hf 0.22", "S 0.14", "S 0.10", "S 0.10", "Hf 0.09"], "Bader_charges_e": ["Nb +1.52"], "one_electron_levels_in_the_gap_eV": {"HSE06": ["1.22 (×2): up, filled, 40% on Nb, 36% on S, 23% on Hf", "1.35: up, filled, 45% on Nb, 35% on S, 20% on Hf"], "r²SCAN+rVV10 with spin–orbit coupling": ["1.04: filled", "1.10: filled", "1.20: filled"]}, "nearest_atoms": ["Nb 0.00 -1.26 -0.25", "S 0.00 -3.20 -1.67", "S 1.70 0.20 -1.46", "S -1.70 0.20 -1.46", "S 1.77 -1.92 1.40", "S -1.77 -1.92 1.40", "Hf -2.08 2.43 -0.42", "Hf 2.09 2.43 -0.42", "Hf -1.77 -3.98 -0.05", "Hf 1.77 -3.98 -0.05", "Hf 3.51 -0.88 -0.06", "Hf -3.51 -0.87 -0.06", "S -1.82 4.30 1.23", "S 1.82 4.30 1.23", "S 3.55 1.34 1.27", "S -3.55 1.34 1.28", "S 0.00 3.31 -1.55"], "next_states_found": [{"higher_by_eV": {"HSE06": 0.25}, "net_spin_μB": 1, "structure": "One Nb lies 0.13 Å along the normal and 0.44 Å sideways from a site of Hf, with 5 S at 2.39, 2.48 (×2) and 2.54 (×2) Å and 4 Hf at 3.21 (×2) and 3.56 (×2) Å. A site of S is empty, and around it Hf–Hf is 4.16 Å, against 3.65 Å in the perfect sheet. The two sites are 2.54 Å apart. The sheet bends by 0.1 Å across the cell."}]}, {"charge": -1, "method": "HSE06", "net_spin_μB": 4, "structure": "One Nb lies 0.07 Å along the normal and 0.17 Å sideways from a site of Hf, with 5 S at 2.48, 2.54 (×2) and 2.58 (×2) Å and 6 Hf at 3.39 (×2), 3.51 (×2) and 3.85 (×2) Å. A site of S is empty, and around it Hf–Hf is 3.84 Å, against 3.65 Å in the perfect sheet. The two sites are 2.55 Å apart. The sheet bends by 0.1 Å across the cell.", "largest_moments_μB": ["Nb 1.90", "Hf 0.25", "Hf 0.25", "Hf 0.17", "Hf 0.17", "S 0.13", "Hf 0.11"], "Bader_charges_e": ["Nb +1.40"], "one_electron_levels_in_the_gap_eV": {"HSE06": ["1.33 (×2): up, filled, 44% on Nb, 36% on S, 20% on Hf", "1.44: up, filled, 44% on Nb, 35% on S, 21% on Hf", "1.59: up, filled, 43% on Hf, 32% on S, 25% on Nb"], "r²SCAN+rVV10 with spin–orbit coupling": ["1.10: filled", "1.17 (×2): filled", "1.28: filled"]}, "charge_correction_eV": 0.47, "nearest_atoms": ["Nb 0.00 -1.14 -0.18", "S 0.00 -3.17 -1.60", "S -1.79 -1.98 1.41", "S 1.79 -1.99 1.41", "S 1.80 0.05 -1.60", "S -1.80 0.05 -1.60", "Hf 1.92 2.19 -0.36", "Hf -1.92 2.19 -0.37", "Hf 1.76 -4.03 -0.04", "Hf -1.76 -4.03 -0.04", "Hf -3.51 -0.98 -0.08", "Hf 3.51 -0.98 -0.09", "S -3.52 1.18 1.30", "S -1.79 4.17 1.27", "S 1.79 4.17 1.27", "S 3.52 1.18 1.29", "S 0.00 3.26 -1.63"], "next_states_found": [{"higher_by_eV": {"HSE06": 0.11}, "net_spin_μB": 2, "structure": "One Nb lies 0.10 Å along the normal and 0.29 Å sideways from a site of Hf, with 5 S at 2.44, 2.52 (×2) and 2.57 (×2) Å and 6 Hf at 3.31 (×2), 3.51 (×2) and 3.95 (×2) Å. A site of S is empty, and around it Hf–Hf is 3.78 Å, against 3.65 Å in the perfect sheet. The two sites are 2.55 Å apart. The sheet bends by 0.1 Å across the cell."}]}], "lowest_neutral_shapes_of_the_search": [{"method": "r²SCAN+rVV10, roughly, in the small cell", "above_the_lowest_eV": 0.0, "net_spin_μB": 3, "structure": "One Nb lies 0.16 Å along the normal and 0.42 Å sideways from a site of Hf, with 5 S at 2.39, 2.50 (×2) and 2.54 (×2) Å and 4 Hf at 3.21, 3.26, 3.51 and 3.58 Å. A site of S is empty, and around it Hf–Hf is 4.14 Å, against 3.63 Å in the perfect sheet. The two sites are 2.55 Å apart."}, {"method": "r²SCAN+rVV10, roughly, in the small cell", "above_the_lowest_eV": 0.37, "net_spin_μB": 3, "structure": "One Nb lies 0.05 Å along the normal and 0.11 Å sideways from a site of Hf, with 5 S at 2.50, 2.52 (×3) and 2.54 Å and 6 Hf at 3.46, 3.48, 3.60, 3.62, 3.79 and 3.83 Å. A site of S is empty, and around it Hf–Hf is 3.85 Å, against 3.63 Å in the perfect sheet. The two sites are 2.54 Å apart."}], "run_times": ["r²SCAN+rVV10 single point in our DFT code (36 atoms): 14 s on 4 vCPUs (AMD EPYC).", "r²SCAN+rVV10 rough relaxations of the search, up to eight in turn, in our DFT code, 16 runs (35 atoms): 26 to 2,854 s each on 4 vCPUs (AMD EPYC, Intel Xeon).", "relaxations with a learned potential, and not DFT (35 atoms): 17 s on one shared H100.", "relaxations with the learned potential PET-MAD, and not DFT (35 atoms): 44 s on 16 vCPUs (Intel Xeon).", "r²SCAN+rVV10 single point in our DFT code, 6 runs (107 to 108 atoms): 43 to 214 s each on 16 vCPUs (AMD EPYC, Intel Xeon).", "r²SCAN+rVV10 relaxation in our DFT code, 13 runs (107 atoms): 164 to 969 s each on 16 vCPUs (AMD EPYC, Intel Xeon, Intel Xeon 6975P-C, Intel Xeon Platinum 8488C).", "HSE06 single point in our DFT code (108 atoms): 17 s on one H200.", "HSE06 relaxation in our DFT code, 9 runs (107 atoms): 19 to 93 s each on one H100.", "HSE06 relaxation in our DFT code, 7 runs (107 atoms): 312 to 1,037 s each on 16 vCPUs (AMD EPYC, AMD EPYC 9755, Intel Xeon, Intel Xeon 6975P-C).", "HSE06 search for a lower electronic state in our DFT code, 4 runs (107 atoms): 36 to 55 s each on one H100.", "r²SCAN+rVV10 search for a lower electronic state in our DFT code, 5 runs (107 atoms): 193 to 3,383 s each on 16 vCPUs (AMD EPYC, Intel Xeon).", "screened hybrid single point in our DFT code (108 atoms): 38 s on one H200.", "screened hybrid single point with a search for a lower electronic state in our DFT code, 4 runs (107 atoms): 99 to 141 s each on one H100.", "rev-vdW-DF2 single point in our DFT code (108 atoms): 30 s on 16 vCPUs (AMD EPYC).", "rev-vdW-DF2 relaxation with a search for a lower electronic state in our DFT code, 4 runs (107 atoms): 155 to 240 s each on 16 vCPUs (AMD EPYC).", "r²SCAN+rVV10 spin–orbit single point in our DFT code (108 atoms): 22 s on one H100.", "r²SCAN+rVV10 spin–orbit single point with a search for a lower electronic state in our DFT code, 4 runs (107 atoms): 37 to 40 s each on one H100."]}